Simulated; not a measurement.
{"formula": "Ca5(BO3)3F", "space_group": "Cm", "property": "a calculation that gave no result", "of": {"calculation": "a search for hops corrected by DFT", "settings": {"ion": "F", "by": "interstitial", "directions": 3}}, "method": {"name": "a search for hops corrected by DFT, for the crystal as relaxed in r²SCAN", "program": "UPET 0.3.1, and the DFT code"}, "notes": ["The remaining notes are on the crystal's structure and ground state.", "The gap in r²SCAN is typically 20 to 30% too narrow, by our tests."], "structure": {"cell": {"a": 8.122, "b": 16.041, "c": 3.534, "beta": 100.77}, "sites": [["Ca", "2a", 0, 0, 0], ["Ca", "4b", 0.112, 0.3824, 0.2933], ["Ca", "4b", 0.235, 0.1783, 0.6357], ["B", "2a", 0.3542, 0, 0.6758], ["B", "4b", 0.4194, 0.304, 0.0495], ["O", "2a", 0.1822, 0, 0.5869], ["O", "4b", 0.0569, 0.1453, 0.06], ["O", "4b", 0.2639, 0.3272, 0.8476], ["O", "4b", 0.4321, 0.2282, 0.2368], ["O", "4b", 0.4413, 0.0742, 0.7212], ["F", "2a", 0.7952, 0, 0.3928]], "relaxed_in": "r²SCAN", "starting_structure": "a measured one from the Crystallography Open Database"}, "ground_state": {"method": "r²SCAN", "program": "dft", "energy_above_hull_meV_per_atom": 4, "magnetic_order": "none"}, "notes_on_the_results": {"notes": ["No barrier is given for interstitial F in all three directions, since one candidate hop's saddle wasn't reached or wasn't sought, and the learned potential's rough energy halfway along it, 0.41 eV in this supercell, leaves open that this hop gives a lower path, once 0.43 eV is allowed for that energy's error. The search ran in the learned potential PET-OMat, in a supercell of 54 atoms that repeats every 9.4 Å, with the crystal's lattice held. The interstitial is made by adding F⁻, against a uniform background charge. As the potential relaxes it in this supercell, without DFT, the interstitial can rest in several forms. Form A is a pair of F atoms 2.41 Å apart that share one F site. Form B, which is 0.06 eV higher, is at (0.73, 0.00, 0.89), with 3 Ca at 2.20 to 2.55 Å, 4 O at 2.66 to 2.94 Å and 2 F at 2.40 to 2.46 Å. Form C, which is 0.39 eV higher, is at (0.51, 0.23, 0.58), with 3 Ca at 2.29 Å, 2 B at 2.31 to 2.66 Å and 6 O at 2.49 to 2.86 Å (1 atom of O has moved 1.5 Å). Form D, which is 0.42 eV higher, is at (0.94, 0.10, 0.48), with 4 Ca at 2.29 to 2.43 Å, 1 B at 2.31 Å, 5 O at 2.42 to 2.77 Å and 1 F at 2.36 Å. Form E, which is 0.45 eV higher, is at (0.40, 0.00, 0.22), with 1 B at 1.71 Å, 1 more B at 2.08 Å, 2 Ca at 2.34 Å and 6 O at 2.34 to 2.71 Å. In r²SCAN, form A is the lowest, and form B is 0.06 eV higher, form D is 0.46 eV higher, form C is 0.54 eV higher and form E is 0.62 eV higher. Energies are counted from the interstitial's lowest form, and the potential's values, in the same supercell, are in brackets. Those values, all of the potential's other figures below and the lengths of the hops come from structures that the potential relaxed and DFT didn't. The interstitial's hops calculated in r²SCAN are one from form A to form D, in which 3 atoms move together, by 2.32, 1.97 and 1.22 Å, with its saddle at 0.47 eV (0.50); one from form B to form D, in which 2 atoms move together, by 1.97 and 1.78 Å, at 0.48 eV (0.50); one from form A to form C, in which 2 atoms move, but not in step, by 5.36 and 1.22 Å, at 1.01 eV (0.99); one from form A to form C, in which 3 atoms move, but not in step, by 4.99, 2.42 and 1.33 Å, at 1.06 eV (1.03); one from form D to form C, in which 2 atoms move, but not in step, by 4.99 and 1.97 Å, at 1.09 eV (1.03); one from form D to form C, of 4.79 Å, at 1.09 eV (1.03); one from form C to form C, of 4.10 Å in the ab plane, at 1.22 eV (1.13); one from form D to form C, of 2.79 Å, at 1.23 eV (1.09); one from form D to form C, of 4.71 Å, at 1.35 eV (1.15); one from form D to form C, of 4.29 Å, at 1.35 eV (1.15). For the lowest interstitial, the form that is 0.06 eV higher, the form that is 0.54 eV higher, the form that is 0.46 eV higher, the form that is 0.62 eV higher, the saddle at 0.48 eV, the saddle at 0.47 eV, the saddle at 1.35 eV, the saddle at 1.35 eV and the saddle at 1.09 eV, DFT's energy is that of a structure which the potential relaxed and DFT didn't. The potential's own energies, on structures that it relaxed and DFT didn't, give 1.09 eV in this supercell. Taken as they stand, DFT's give a path in all three directions at 1.22 eV. That figure is at best an upper limit, and doesn't count as a value. Within one search, any second potential only recalculates the energies, with no atom moved, and its figures aren't given here."]}, "run_times": {"this_calculation": ["The learned potential PET-MAD, relaxations and nudged elastic bands for an interstitial's hops, then single points of the smaller cell in PET-OMat (55 atoms, at least 37 paths, minima and saddles relaxed again with 325 atoms): 4.7 h on 16 vCPUs (AMD EPYC).", "The learned potential PET-OMat, relaxations and nudged elastic bands for an interstitial's hops, then single points of the smaller cell in PET-MAD (55 atoms, at least 46 paths, minima and saddles relaxed again with 325 atoms): 4.7 h on 16 vCPUs (AMD EPYC).", "The learned potential PET-OMat, finite-difference Hessian to precondition DFT's steps, 15 runs (55 atoms): 25 to 31 s each on 4 vCPUs (AMD EPYC), summing to 7.0 min.", "r²SCAN single point, 20 runs (55 atoms, 1 k-point, charged cell): 8 to 14 s each on 4 vCPUs, summing to 3.5 min.", "Together these used 151 vCPU-hours."]}}